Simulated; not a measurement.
{"material": "amorphous Hf₆₆Ta₃₄ oxide", "family": "amorphous high-κ oxides", "design": {"base": "Hf", "second": "Ta", "second_percent": 34, "third": null, "third_percent": 0, "fourth": null, "fourth_percent": 0, "nitrogen": 0}, "nominal_atomic_percent": {"Hf": 20.82, "O": 68.45, "Ta": 10.73}, "method": "One cell of this glass, which learned potentials quenched from the melt and DFT then relaxed. One cell's values scatter about the glass's. Springs kept the hot anions from pairing. So fast a quench leaves more disorder than a real glass has, and the composition may really crystallise or unmix. VASP then calculated the cells in r²SCAN+rVV10 at one k-point, without spin. A cell counts as relaxed if no force is over 0.15 eV/Å. A learned potential proposes how the ions follow a strain or a field, and directions in which it slides are pinned. That can leave one cell's modulus a fifth too high. The moduli are Voigt's averages, an upper bound. Neighbours are counted within 1.32 times the cation's usual distance to its three nearest anions, and their means are over the cations. The mean bond length averages each kind of bond's median. The formation energy is from the elements' crystals and molecules, whose runs had their own cutoff and k-meshes, with no correction. The electrons' responses are plain r²SCAN's. The spectrum is of independent electrons on a finer mesh, with the empty bands raised by HSE06's shift. Tauc's line is fitted where α is 30,000 to 200,000 per cm, and no gap is given where it ends well below the cells' lowest transitions. The index is at 633 nm, from ε∞ in a finite field, with that spectrum's dispersion.", "check_against_measurements": {"summary": "Against measurements on dense films and bulk glasses of oxides and oxynitrides, this method's mean error, and its root-mean-square error in a change, were: density 1% low and 5% (45 cases); Young's modulus 18% low and 21% (29 cases); index 1% high and 3% (34 cases); dielectric constant κ 3% low and 37% (76 cases); Tauc gap 13% low and 23% (31 cases, and 1 with no value). Over amorphous materials of all sorts, they were 1% high and 2% for 50 bond lengths, and 1% high and 13% for 53 coordination numbers. No formation energy or thermal conductivity was compared.", "properties": {"density": {"bar": "met", "least_change_taken_as_resolved": "12%"}, "Young's modulus": {"bar": "missed, with an error in a change of 21% (23% among films), against a bar of 11% and 64% for predicting no change", "least_change_taken_as_resolved": "26%"}, "refractive index": {"bar": "missed, with an error in a change of 4.1% among films, against a bar of 3.5% and 19% for predicting no change", "least_change_taken_as_resolved": "7%"}, "dielectric constant κ": {"bar": "missed, with an error in a change of 37% (45% among films), against a bar of 15% and 90% for predicting no change", "least_change_taken_as_resolved": "57%"}, "Tauc gap": {"bar": "missed, with an error in a change of 23%, against a bar of 9% and 39% for predicting no change", "least_change_taken_as_resolved": "26%"}, "mean bond length": {"bar": "missed, with an error in a change of 2.7% among films, against a bar of 2% and 22% for predicting no change", "least_change_taken_as_resolved": "4%"}, "mean coordination number": {"bar": "missed, with an error in a change of 13% (15% among films), against a bar of 10% and 69% for predicting no change", "least_change_taken_as_resolved": "17%"}}}, "atoms_in_the_cell": {"Hf": 21, "O": 67, "Ta": 10}, "density_g_per_cm3": 9.319, "youngs_modulus_gpa": 129.387, "mean_coordination": 6.258, "mean_bond_length_angstrom": 2.064, "formation_energy_ev_per_atom": -3.491, "bulk_modulus_gpa": 118.415, "shear_modulus_gpa": 49.089, "failures": [], "structure_from_the_learned_potential": {"cubic_cell_side_angstrom": 10.665, "positions_angstrom": {"Hf": [[3.49, 5.418, 7.413], [9.76, 0.783, 0.556], [6.618, 0.071, 6.577], [5.23, 6.385, 1.564], [8.341, 4.156, 4.619], [7.836, 3.896, 1.078], [1.687, 8.655, 7.254], [3.692, 9.895, 5.129], [0.416, 1.197, 8.041], [6.36, 0.317, 10.194], [0.516, 1.629, 4.719], [8.796, 9.535, 8.731], [2.384, 6.217, 4.358], [8.309, 2.976, 8.324], [7.003, 6.363, 9.405], [0.22, 4.65, 7.198], [7.042, 1.066, 3.141], [10.247, 6.573, 10.231], [2.962, 0.744, 9.981], [3.268, 2.154, 6.53], [0.25, 3.896, 2.264]], "O": [[9.351, 5.921, 4.605], [6.022, 0.342, 1.524], [1.159, 2.635, 6.392], [5.012, 8.23, 2.367], [4.593, 3.133, 3.254], [8.696, 0.668, 2.285], [2.186, 10.428, 6.421], [10.219, 6.067, 8.268], [2.787, 8.1, 5.481], [2.69, 9.625, 8.975], [2.651, 9.007, 1.073], [9.836, 2.934, 4.075], [8.943, 4.02, 6.573], [1.418, 7.471, 9.927], [9.215, 1.032, 8.99], [4.28, 5.187, 9.299], [8.216, 10.227, 10.612], [8.553, 7.718, 9.569], [9.56, 2.815, 0.899], [4.687, 0.725, 6.284], [7.708, 0.206, 4.834], [1.015, 2.006, 2.639], [4.585, 9.835, 10.593], [0.968, 1.087, 10.17], [7.175, 6.607, 1.997], [0.368, 10.381, 4.031], [0.112, 9.71, 8.303], [5.467, 8.901, 5.831], [7.219, 1.763, 7.326], [4.833, 6.104, 5.94], [4.191, 5.756, 3.314], [10.349, 3.114, 8.459], [5.898, 4.605, 0.522], [7.832, 8.054, 4.58], [9.812, 8.551, 3.415], [5.431, 7.314, 10.336], [0.654, 4.955, 0.373], [9.873, 7.099, 1.484], [10.101, 0.608, 6.14], [6.735, 5.712, 4.461], [3.28, 6.314, 0.641], [0.017, 8.442, 6.026], [3.484, 3.085, 10.35], [2.457, 1.608, 8.258], [7.068, 2.448, 10.198], [3.282, 7.36, 8.16], [6.463, 3.347, 5.267], [4.906, 1.465, 9.346], [3.505, 4.066, 5.558], [6.76, 4.425, 8.57], [6.679, 9.956, 8.501], [0.16, 9.85, 1.161], [1.909, 4.653, 8.622], [7.006, 6.918, 7.437], [8.28, 9.38, 6.762], [2.388, 3.86, 1.689], [8.488, 5.265, 10.342], [3.383, 1.05, 1.401], [2.687, 1.646, 4.508], [7.266, 3.056, 2.86], [9.051, 4.86, 2.465], [1.742, 5.837, 6.33], [1.215, 4.741, 3.795], [2.755, 9.853, 3.292], [5.031, 0.047, 3.673], [4.437, 3.414, 7.668], [1.519, 7.355, 3.034]], "Ta": [[5.258, 3.424, 9.451], [0.996, 9.116, 2.62], [2.524, 4.738, 10.474], [5.136, 4.449, 4.61], [9.47, 9.507, 5.158], [3.246, 8.081, 10.067], [6.47, 7.29, 5.733], [4.35, 9.893, 1.997], [8.791, 6.869, 3.022], [2.979, 2.339, 2.678]]}}, "structure_relaxed_by_dft": {"cubic_cell_side_angstrom": 10.571, "positions_angstrom": {"Hf": [[3.472, 5.399, 7.335], [9.676, 0.778, 0.582], [6.531, 0.103, 6.566], [5.154, 6.324, 1.582], [8.285, 4.114, 4.602], [7.727, 3.973, 1.114], [1.643, 8.535, 7.193], [3.62, 9.836, 5.089], [0.406, 1.187, 7.97], [6.335, 0.351, 10.105], [0.512, 1.595, 4.664], [8.701, 9.425, 8.655], [2.349, 6.117, 4.322], [8.257, 3.006, 8.346], [6.93, 6.299, 9.34], [0.22, 4.621, 7.089], [6.956, 1.09, 3.148], [10.175, 6.5, 10.1], [2.924, 0.718, 9.892], [3.22, 2.171, 6.475], [0.241, 3.827, 2.212]], "O": [[9.32, 5.901, 4.611], [5.98, 0.364, 1.515], [1.13, 2.631, 6.331], [5.094, 8.164, 2.385], [4.586, 3.096, 3.227], [8.618, 0.653, 2.32], [2.109, 10.344, 6.373], [10.115, 6.069, 8.126], [2.756, 8.031, 5.388], [2.644, 9.522, 8.901], [2.664, 8.91, 1.046], [9.721, 2.863, 4.027], [8.852, 3.968, 6.542], [1.482, 7.265, 9.789], [9.119, 1.017, 8.937], [4.223, 5.193, 9.219], [8.147, 10.113, 10.55], [8.467, 7.636, 9.543], [9.42, 2.804, 0.924], [4.621, 0.743, 6.252], [7.621, 0.243, 4.838], [1.003, 1.937, 2.571], [4.571, 9.747, 10.485], [0.949, 1.092, 10.101], [7.158, 6.323, 1.825], [0.368, 10.267, 3.971], [0.102, 9.596, 8.251], [5.399, 8.846, 5.785], [7.113, 1.763, 7.402], [4.849, 6.074, 5.879], [4.156, 5.711, 3.291], [10.286, 3.109, 8.414], [5.789, 4.569, 0.49], [7.731, 8.029, 4.44], [9.75, 8.443, 3.365], [5.339, 7.292, 10.239], [0.6, 4.86, 0.34], [9.79, 7.012, 1.449], [9.992, 0.597, 6.089], [6.722, 5.682, 4.387], [3.261, 6.271, 0.687], [10.556, 8.358, 5.965], [3.42, 3.084, 10.242], [2.428, 1.601, 8.191], [6.989, 2.471, 10.163], [3.34, 7.347, 8.034], [6.42, 3.299, 5.282], [4.846, 1.452, 9.262], [3.449, 4.099, 5.482], [6.66, 4.418, 8.465], [6.597, 9.827, 8.446], [0.164, 9.714, 1.105], [1.892, 4.613, 8.491], [6.958, 6.88, 7.409], [8.155, 9.243, 6.686], [2.369, 3.869, 1.678], [8.455, 5.115, 10.132], [3.387, 1.052, 1.373], [2.666, 1.62, 4.469], [7.186, 3.083, 2.876], [9.019, 4.816, 2.506], [1.713, 5.878, 6.295], [1.212, 4.583, 3.823], [2.736, 9.763, 3.24], [4.985, 0.083, 3.659], [4.386, 3.419, 7.582], [1.524, 7.216, 2.945]], "Ta": [[5.202, 3.393, 9.369], [1.007, 8.986, 2.56], [2.475, 4.744, 10.361], [5.132, 4.415, 4.573], [9.359, 9.43, 5.081], [3.331, 7.993, 9.943], [6.436, 7.276, 5.702], [4.341, 9.799, 1.974], [8.713, 6.788, 3.005], [2.956, 2.332, 2.642]]}}, "run_times": ["melt and quench on the learned potential PET-MAD-S 1.6 (with VASP's single points, to correct its pressure), 4 runs (98 atoms): 5,682 to 8,056 s each on 4 vCPUs (AMD EPYC).", "r²SCAN+rVV10 relaxation in VASP, 6 runs (98 to 102 atoms): 332 to 3,121 s each on 16 vCPUs (AMD EPYC, Intel Xeon).", "r²SCAN response to a field in VASP, 4 runs (98 to 102 atoms): 885 to 1,784 s each on 16 vCPUs (AMD EPYC, Intel Xeon).", "r²SCAN+rVV10 force constants in VASP, 4 runs (98 to 102 atoms): 463 to 785 s each on 16 vCPUs (AMD EPYC, Intel Xeon).", "r²SCAN+rVV10 elastic constants in VASP, 6 runs (98 to 102 atoms): 761 to 1,495 s each on 16 vCPUs (AMD EPYC, Intel Xeon).", "HSE06 levels in VASP, 4 runs (98 to 102 atoms): 198 to 486 s each on 16 vCPUs (AMD EPYC, Intel Xeon).", "r²SCAN optical spectrum in VASP, 4 runs (98 to 102 atoms): 645 to 809 s each on 16 vCPUs (AMD EPYC, Intel Xeon).", "melt and quench on the learned potential PET-MAD-S 1.6, 2 runs (102 atoms): 5,418 to 5,732 s each on 4 vCPUs (Intel Xeon)."]}